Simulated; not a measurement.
{"formula": "ScAl3", "space_group": "P6_3/mmc", "property": "plasma frequency and Fermi velocity", "method": {"name": "r²SCAN", "program": "The DFT code and BoltzTraP2 26.3.1", "known_error": "In our tests on 28 metals, its plasma frequencies missed the measured ones by 13% in the median and were mostly too high, most of all in the magnets Fe and FeSn, at 1.7 and 2.6 times the measured."}, "notes": ["BoltzTraP2 interpolated the bands from 330 irreducible k-points. The sums over the Fermi surface are at 300 K, without spin–orbit coupling. The plasma frequency is Drude's, unscreened. All electrons are taken to have one mean free path λ, which isn't calculated. Correlations that make electrons heavier are left out."], "values": {"plasma_frequency_eV": 5.04, "rms_fermi_velocity_1e5_m_per_s": 6.32, "resistivity_times_mean_free_path_1e-16_ohm_m2": 12.8, "lowest_plasma_frequency_eV": 5.03, "highest_plasma_frequency_eV": 5.07, "resistivity_times_mean_free_path_along_best_axis_1e-16_ohm_m2": 12.3, "resistivity_times_mean_free_path_along_worst_axis_1e-16_ohm_m2": 13.1}, "structure": {"cell": {"a": 5.849, "c": 4.645}, "sites": [["Sc", "2c", "1/3", "2/3", 0.25], ["Al", "6h", 0.8425, 0.685, 0.25]], "relaxed_in": "r²SCAN", "starting_structure": "a calculated one from the Alexandria database"}, "ground_state": {"method": "r²SCAN", "program": "dft", "energy_above_hull_meV_per_atom": 51, "magnetic_order": "none"}, "notes_on_the_results": {"notes": ["The plasma frequency is 5.03 eV in the ab plane and 5.07 along c, with a root mean square of 5.04.", "The resistivity times λ is 13.1 × 10⁻¹⁶ Ω m² in the ab plane and 12.3 along c, with a harmonic mean of 12.8.", "The remaining notes are on the crystal's structure and ground state.", "The crystal lies 51 meV per atom above another structure of this formula, one from the Materials Project in space group Pm-3m."]}, "run_times": {"this_property": ["r²SCAN single point with band energies, 2 runs (8 atoms, 441 k-points): 7 s (bands at 60 k-points) and 10 s (bands at 128 k-points) on 4 vCPUs (AMD EPYC).", "r²SCAN single point with band energies, 3 runs (8 atoms, 441 k-points): from 6 s (bands at 330 k-points) to 7 s (bands at 320 k-points) on 16 vCPUs (AMD EPYC), summing to 20 s.", "BoltzTraP2, band interpolation and Boltzmann transport, 3 runs (8 atoms): from 5 s (6 bands, 60 irreducible k-points) to 8 s (7 bands, 330 irreducible k-points) on 4 vCPUs (AMD EPYC), summing to 20 s.", "Together these used 7.8 vCPU-minutes."]}}